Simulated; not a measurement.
{"material": "amorphous SiO₂/largely crystalline HfO₂ with an oxide layer of 75% Al and 25% Lu", "family": "dipole layers between amorphous silica and largely crystalline hafnia", "design": {"dopant": "Al", "codopant": "Lu", "share": 25}, "added_cations_1e14_per_cm2": {"Al": 5.44, "Lu": 1.81}, "method": "Learned potentials made this structure. NEP89 quenched the two films, and PET-MAD relaxed them, and then, with every mass set to 25 u, melted the middle of the stack at 5000 K, held it at 3200 K for 4.5 ps, cooled it to 1400 K in 9 ps and then to 100 K, and relaxed it. r²SCAN at 500 eV (PAW, Γ point, dipole correction) then relaxed it for up to 12 steps, towards 0.12 eV/Å. Atoms tagged 0 stayed where the potentials put them, and those tagged 2 moved as one body. The undoped stacks' and crystalline oxides' values were calculated beforehand in the DFT code, with the same PAW files. A threshold shift is the vacuum step of a blank, which is the same stack with a layer of HfO₂, less this stack's.", "check_against_measurements": "This method missed its check: for six elements, differences between mean shifts were 0.32 V off, where 0.25 was allowed and predicting no change gives 0.44. That supports a large change's direction, and not its size. The other quantities are unchecked. Measured with Al alone, in other stacks: +40 mV for each 10¹⁴/cm² (Suarez-Segovia et al., IEEE Electron Device Letters), and +0.12 V for 0.56 nm of its oxide (Zheng et al., IEEE Transactions on Electron Devices, 2022). No measured shift was compared for Lu.", "limits": "There is no silicon channel, gate metal or fixed charge, and the layer was put at the interface by hand. The potentials have no explicit long-range electrostatics. PET-MAD's energies favour large dipoles more than r²SCAN's do, so it probably exaggerates differences between layers. The slab's free faces can set its gap. The melt's height is fixed by an assumed volume for each oxide, which the added thickness mostly repeats.", "note": "This is one small glass. Its step scatters from glass to glass by 0.6 to 1.2 V, depending on the layer, so only the mean of many is a prediction. A state's shares are as the DFT code divides it among the atoms, and another division would give other shares.", "zero_of_the_shifts": "The blank only adds HfO₂ to HfO₂, which should shift nothing, yet its vacuum step lies 0.26 ± 0.05 V from that of the stack with no layer, for an unknown cause. So the zero of these shifts is unsure by about that much, and those from the blank were mostly more negative than the measured ones. This layer's mean shift is negative from the blank and positive from the stack with no layer, so the calculation doesn't show which way it moves a threshold.", "threshold_shift_of_all_cells_V": {"mean": -0.041, "standard_error": 0.077, "cells": 127, "mean_from_the_stack_with_no_layer": 0.223}, "r2SCAN": {"vacuum_step_hafnia_less_silica_eV": -2.493, "slab_gap_eV": 3.118, "highest_filled_state_shares": {"O": 0.89, "Si": 0.03, "Hf": 0.0, "Al": 0.0, "Lu": 0.08}, "lowest_empty_state_shares": {"O": 0.39, "Si": 0.0, "Hf": 0.61, "Al": 0.0, "Lu": 0.0}, "threshold_shift_V": 0.9, "largest_force_left_eV_per_angstrom": 0.113, "dopants": {"Al": {"effective_coordination_number": 4.01, "oxygen_bond_angstrom": 1.786, "share_of_its_oxygens_on_Si": 0.26, "share_of_its_oxygens_on_Hf": 0.63}, "Lu": {"effective_coordination_number": 5.49, "oxygen_bond_angstrom": 2.211, "share_of_its_oxygens_on_Si": 0.23, "share_of_its_oxygens_on_Hf": 0.69}}, "Si_O_Si_bridges": 43, "oxygens_on_one_Si": 10, "O_O_bonds": 0}, "structure_from_the_learned_potentials": {"cell_angstrom": [10.5, 10.5, 29.0], "elements": "O O O Si O O Si O O Si Si Si O O Si Si O Si O Si O Si Si Si O O Si O Si O O O Si Si O O Si O O Si O O Si O O O O O O O O O O Si O Si Si O O Si O O O O O O O O Si O O O O O O O Hf Hf Hf Hf Hf Hf O Hf O Hf O O O O Hf O Hf O O O Hf O O Hf O O O O O O Hf Hf O O O O Hf Hf O O O O O O O O O O Hf O O O O O Hf Hf Hf Hf O Hf O Hf O O O O O Hf Al O Lu O Al Lu Al O O O O O O Al O Al O O Al O", "tags": "10010000100000111011110111110010001010000100001011110011000110000111010121122221211111121222112222112211111121212121211121222121221122221212122111111111111111111111", "positions_angstrom": [[1.829, 10.208, 13.084], [1.394, 6.51, 7.618], [8.62, 4.161, 5.36], [9.643, 7.576, 11.225], [8.257, 10.079, 8.9], [5.277, 7.773, 5.832], [3.845, 8.242, 6.4], [9.301, 0.424, 6.798], [5.103, 8.41, 10.246], [4.896, 7.31, 9.111], [1.675, 0.043, 8.986], [8.517, 4.153, 8.488], [9.757, 8.275, 7.532], [2.667, 0.768, 7.949], [8.19, 10.36, 10.501], [7.813, 2.864, 10.715], [5.468, 2.303, 12.798], [6.628, 7.547, 6.686], [4.277, 6.014, 9.84], [2.762, 0.281, 11.946], [4.224, 2.019, 10.203], [5.563, 9.339, 11.493], [4.367, 3.67, 6.403], [0.95, 5.672, 12.528], [6.63, 10.388, 10.866], [8.37, 6.527, 11.618], [8.666, 5.047, 12.345], [0.228, 7.174, 12.401], [2.022, 5.938, 6.235], [6.277, 7.185, 8.253], [8.293, 5.402, 13.92], [3.202, 4.806, 6.268], [3.911, 0.792, 6.938], [8.727, 9.536, 7.45], [6.539, 2.648, 9.737], [3.847, 7.892, 8.004], [0.51, 8.885, 16.56], [3.892, 2.138, 5.98], [4.679, 3.568, 7.992], [0.535, 7.675, 8.338], [0.061, 2.708, 6.529], [10.213, 4.664, 12.091], [7.195, 4.681, 6.031], [7.486, 8.92, 6.618], [1.434, 8.998, 8.582], [0.747, 5.16, 5.518], [4.522, 6.534, 12.495], [3.81, 9.864, 6.157], [4.244, 10.128, 11.999], [8.585, 1.428, 10.933], [6.344, 8.625, 12.666], [4.189, 4.156, 11.629], [7.202, 4.192, 7.568], [10.064, 4.243, 6.18], [6.541, 2.014, 19.541], [3.781, 5.681, 11.382], [5.148, 2.332, 8.921], [7.341, 6.294, 5.969], [0.371, 0.977, 8.785], [4.263, 2.578, 11.753], [2.103, 0.051, 10.504], [2.702, 7.331, 5.646], [9.688, 4.899, 7.631], [8.979, 2.593, 8.605], [5.714, 4.137, 5.553], [10.357, 7.217, 9.783], [5.006, 2.659, 15.701], [8.388, 4.343, 10.061], [9.943, 1.676, 7.653], [2.158, 5.748, 11.453], [5.21, 1.019, 7.934], [2.92, 1.872, 12.312], [9.968, 0.894, 23.64], [6.706, 0.115, 16.11], [7.708, 3.683, 12.171], [1.219, 3.288, 21.624], [2.971, 4.705, 22.105], [1.219, 2.042, 23.212], [8.224, 7.287, 23.215], [1.336, 0.6, 19.334], [6.471, 4.706, 22.104], [8.364, 9.168, 19.509], [1.681, 2.197, 17.938], [8.48, 2.632, 19.49], [10.165, 9.908, 20.072], [6.387, 7.284, 17.092], [9.809, 4.41, 19.72], [8.23, 8.536, 21.632], [8.337, 0.532, 18.371], [1.22, 5.815, 21.824], [9.972, 9.951, 22.118], [1.222, 8.537, 21.632], [1.41, 7.814, 19.576], [1.739, 1.903, 15.172], [9.975, 8.583, 23.594], [2.97, 8.585, 23.588], [8.22, 2.04, 23.21], [2.968, 3.338, 23.58], [2.798, 9.662, 19.993], [1.286, 3.613, 19.451], [9.969, 3.336, 23.585], [4.719, 0.567, 21.821], [10.366, 4.291, 16.148], [4.434, 1.121, 18.086], [6.166, 4.606, 20.035], [4.947, 8.915, 17.455], [8.435, 4.348, 15.708], [4.695, 8.858, 19.406], [4.722, 5.819, 21.817], [3.149, 4.406, 19.987], [6.468, 3.336, 23.576], [1.18, 9.251, 18.095], [2.968, 9.953, 22.114], [3.277, 1.978, 16.577], [2.975, 6.142, 23.633], [4.723, 3.68, 17.984], [8.222, 0.563, 21.826], [2.717, 1.838, 20.132], [4.857, 5.963, 17.135], [9.797, 9.887, 16.205], [2.97, 0.897, 23.636], [5.961, 7.226, 19.149], [1.218, 0.565, 21.827], [4.717, 3.293, 21.621], [6.47, 9.954, 22.113], [3.348, 7.213, 19.503], [6.472, 6.143, 23.632], [10.402, 1.974, 19.719], [8.226, 3.288, 21.624], [8.223, 5.816, 21.821], [9.877, 6.004, 18.032], [4.603, 2.526, 19.659], [4.718, 2.043, 23.206], [4.723, 7.289, 23.211], [9.971, 6.141, 23.637], [9.972, 4.702, 22.109], [6.458, 9.717, 20.028], [1.222, 7.288, 23.216], [8.14, 3.317, 17.667], [6.473, 8.585, 23.585], [1.236, 5.751, 18.764], [4.721, 8.541, 21.629], [6.468, 0.896, 23.634], [4.7, 5.577, 19.16], [6.021, 3.092, 14.231], [7.981, 5.916, 16.94], [6.464, 1.948, 17.225], [5.902, 8.065, 15.305], [5.196, 9.676, 15.856], [6.234, 6.807, 13.551], [1.373, 3.849, 15.215], [5.752, 4.827, 14.807], [3.801, 0.226, 15.452], [2.883, 4.041, 16.111], [9.084, 9.131, 11.189], [1.668, 9.201, 15.549], [0.079, 7.334, 16.751], [2.119, 0.136, 14.7], [1.425, 5.028, 13.925], [8.233, 10.12, 16.826], [7.513, 2.716, 15.121], [9.753, 7.432, 19.399], [4.605, 4.476, 16.179], [7.898, 8.571, 17.654]]}, "structure_after_r2SCAN": {"cell_angstrom": [10.5, 10.5, 29.0], "elements": "O O O Si O O Si O O Si Si Si O O Si Si O Si O Si O Si Si Si O O Si O Si O O O Si Si O O Si O O Si O O Si O O O O O O O O O O Si O Si Si O O Si O O O O O O O O Si O O O O O O O Hf Hf Hf Hf Hf Hf O Hf O Hf O O O O Hf O Hf O O O Hf O O Hf O O O O O O Hf Hf O O O O Hf Hf O O O O O O O O O O Hf O O O O O Hf Hf Hf Hf O Hf O Hf O O O O O Hf Al O Lu O Al Lu Al O O O O O O Al O Al O O Al O", "tags": "10010000100000111011110111110010001010000100001011110011000110000111010121122221211111121222112222112211111121212121211121222121221122221212122111111111111111111111", "positions_angstrom": [[1.737, 10.15, 13.03], [1.394, 6.51, 7.618], [8.62, 4.161, 5.36], [9.556, 7.62, 11.181], [8.257, 10.079, 8.9], [5.277, 7.773, 5.832], [3.845, 8.242, 6.4], [9.301, 0.424, 6.798], [5.096, 8.42, 10.24], [4.896, 7.31, 9.111], [1.675, 0.043, 8.986], [8.517, 4.153, 8.488], [9.757, 8.275, 7.532], [2.667, 0.768, 7.949], [8.151, 10.392, 10.487], [7.796, 2.874, 10.707], [5.323, 2.453, 12.789], [6.628, 7.547, 6.686], [4.243, 6.026, 9.838], [2.735, 0.225, 11.948], [4.199, 2.046, 10.195], [5.552, 9.355, 11.476], [4.367, 3.67, 6.403], [0.834, 5.791, 12.503], [6.586, 10.43, 10.846], [8.283, 6.562, 11.51], [8.549, 5.103, 12.269], [0.078, 7.264, 12.42], [2.022, 5.938, 6.235], [6.277, 7.185, 8.253], [8.074, 5.482, 13.833], [3.202, 4.806, 6.268], [3.911, 0.792, 6.938], [8.727, 9.536, 7.45], [6.532, 2.647, 9.73], [3.847, 7.892, 8.004], [0.173, 9.073, 16.502], [3.892, 2.138, 5.98], [4.679, 3.568, 7.992], [0.535, 7.675, 8.338], [0.061, 2.708, 6.529], [10.116, 4.744, 12.1], [7.195, 4.681, 6.031], [7.486, 8.92, 6.618], [1.434, 8.998, 8.582], [0.747, 5.16, 5.518], [4.435, 6.525, 12.461], [3.81, 9.864, 6.157], [4.224, 10.093, 12.049], [8.569, 1.444, 10.932], [6.352, 8.628, 12.632], [3.835, 4.166, 11.605], [7.202, 4.192, 7.568], [10.064, 4.243, 6.18], [6.195, 2.23, 19.525], [3.638, 5.727, 11.341], [5.148, 2.332, 8.921], [7.341, 6.294, 5.969], [0.371, 0.977, 8.785], [4.116, 2.616, 11.726], [2.139, 0.01, 10.487], [2.702, 7.331, 5.646], [9.688, 4.899, 7.631], [8.979, 2.593, 8.605], [5.714, 4.137, 5.553], [10.331, 7.239, 9.779], [4.714, 2.76, 15.711], [8.384, 4.35, 10.058], [9.943, 1.676, 7.653], [2.025, 5.939, 11.414], [5.21, 1.019, 7.934], [2.84, 1.815, 12.309], [9.568, 1.144, 23.568], [6.357, 0.229, 15.993], [7.653, 3.7, 12.143], [0.819, 3.538, 21.552], [2.571, 4.955, 22.034], [0.818, 2.292, 23.14], [7.824, 7.537, 23.144], [0.936, 0.834, 19.268], [6.071, 4.956, 22.033], [7.963, 9.416, 19.415], [1.321, 2.371, 17.866], [8.103, 2.934, 19.467], [9.747, 10.173, 20.003], [6.034, 7.422, 17.031], [9.409, 4.676, 19.707], [7.83, 8.786, 21.561], [7.912, 0.699, 18.209], [0.82, 6.065, 21.753], [9.571, 10.201, 22.046], [0.822, 8.787, 21.56], [1.031, 8.04, 19.517], [1.452, 2.001, 15.084], [9.574, 8.833, 23.523], [2.57, 8.835, 23.516], [7.82, 2.29, 23.138], [2.568, 3.587, 23.509], [2.398, 9.902, 19.927], [0.92, 3.835, 19.361], [9.569, 3.586, 23.514], [4.319, 0.817, 21.75], [10.064, 4.343, 15.989], [4.094, 1.255, 18.097], [5.796, 4.845, 19.971], [4.601, 9.075, 17.352], [8.135, 4.468, 15.655], [4.306, 9.103, 19.29], [4.322, 6.069, 21.745], [2.752, 4.653, 19.933], [6.068, 3.586, 23.504], [0.787, 9.483, 18.048], [2.568, 10.203, 22.043], [2.956, 2.088, 16.525], [2.575, 6.392, 23.562], [4.339, 3.841, 17.964], [7.822, 0.813, 21.754], [2.308, 2.1, 20.074], [4.508, 6.108, 17.083], [9.456, 10.043, 16.092], [2.57, 1.147, 23.565], [5.563, 7.447, 19.082], [0.818, 0.815, 21.755], [4.317, 3.543, 21.55], [6.069, 10.204, 22.042], [2.96, 7.454, 19.412], [6.072, 6.393, 23.561], [10.004, 2.235, 19.629], [7.826, 3.537, 21.552], [7.822, 6.066, 21.75], [9.451, 6.258, 18.027], [4.239, 2.712, 19.611], [4.318, 2.292, 23.134], [4.323, 7.539, 23.14], [9.57, 6.391, 23.566], [9.571, 4.952, 22.038], [6.061, 9.947, 19.955], [0.822, 7.538, 23.145], [7.765, 3.555, 17.648], [6.073, 8.835, 23.514], [0.835, 5.951, 18.698], [4.321, 8.791, 21.558], [6.067, 1.146, 23.563], [4.307, 5.794, 19.1], [5.769, 3.166, 14.278], [7.656, 6.1, 16.851], [6.189, 2.02, 17.226], [5.572, 8.17, 15.235], [4.87, 9.786, 15.737], [6.107, 6.844, 13.545], [1.1, 3.941, 15.12], [5.558, 4.907, 14.871], [3.501, 0.36, 15.39], [2.589, 4.125, 16.058], [9.023, 9.17, 11.183], [1.364, 9.357, 15.529], [-0.27, 7.532, 16.742], [1.845, 0.245, 14.615], [1.326, 5.16, 13.896], [7.882, 10.233, 16.681], [7.254, 2.79, 15.153], [9.383, 7.678, 19.381], [4.304, 4.586, 16.165], [7.555, 8.719, 17.585]]}, "run_times": ["melt and quench of 2 cells with the learned potential PET-MAD, 64 runs (164 atoms): 2,126 to 6,002 s each on 4 vCPUs (AMD EPYC, Intel Xeon).", "r²SCAN relaxation, 128 runs (164 atoms): 113 to 1,000 s each on 16 vCPUs (AMD EPYC, Intel Xeon).", "HSE06 single point, 4 runs (164 atoms): 379 to 558 s each on 16 vCPUs (AMD EPYC)."]}